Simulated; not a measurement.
{"property": "capture of carriers at a defect's level", "host": "zinc-blende GaAs", "formula": "GaAs", "space_group": "F-43m", "defect": "N on a site of As next to O on a site of As", "symbol": "N_As–O_As", "level": "(+1/0)", "series": ["Capture at the levels of N_As–O_As in zinc-blende GaAs", "Capture at the (+1/0) level of N_As in zinc-blende GaAs, alone and with a neighbouring defect", "Capture at the (+1/0) level of O_As in zinc-blende GaAs, alone and with a neighbouring defect"], "method": "Every value is calculated by DFT, and not measured, in our plane-wave PAW DFT code. Each is under its method's name: the screened hybrid HSE06; DD-r²SCAN, which is r²SCAN with a share of 1/ε∞ = 0.086 of unscreened exact exchange; the middle-range hybrid HISS; or plain r²SCAN, whose gap is too narrow. The cell has 216 sites, on r²SCAN's lattice, with one mean-value k-point and smooth cutoffs centred on 510 eV (HSE06 and HISS) and 540 eV (DD-r²SCAN and r²SCAN). The defect's runs and the band edges take large frozen cores for As. Each charge's start came from a search of many sites, shapes and spins in r²SCAN and HSE06, on an earlier build. HSE06 relaxed those starts. To find two states that a downhill path joins, one charge's structure is then given the other charge and relaxed. Each method relaxed both states at those spins, and followed each along the line through the minima, with closed shells kept unpolarised. Lower electronic states were searched for at both minima's structures, and not at the other points. The points take a looser SCF tolerance than the default, which moved a test's energy by under 0.2 meV. Where the carrier leaves its orbital on the defect, the difference of the two curves is extended as a straight line. Levels have Kumagai and Oba's correction (Phys. Rev. B 89, 195205), and count from that method's own band edges. The ions beyond the cell are added, as a second vibration that a point charge displaces, to the relaxation energies, Huang–Rhys factors, light, barriers and cross-sections. Cross-sections follow Alkauskas, Yan and Van de Walle (Phys. Rev. B 90, 075202), on each method's anharmonic curves. All take HSE06's electron–phonon coupling with the bands within 26 meV of the edge, uncorrected for the cell's charge, and a point charge's Sommerfeld factor at HSE06's harmonic mean mass. That analysis is by our own code. There is no spin–orbit coupling, dispersion term, vibrational entropy or narrowing of the gap by vibrations.", "lab_check": {"result": "This kind missed most of the marks that were set before it was compared with measurements. Only its levels passed. The figures are HSE06's, mostly for Si, Ge and GaN, and no gate oxide or silicon nitride was checked.", "levels": "Passed in HSE06 and DD-r²SCAN, and missed in the other two. 55 of 57 were found, and missed by 0.13 eV on average (10% of the gap), and by up to 0.67. DD-r²SCAN's missed by 0.13, HISS's by 0.18 and r²SCAN's by 0.28. Differences within a host missed by 0.14 eV, which is 90% of their mean size, though those over 0.2 eV had the right sign in 93% of pairs. The only three in oxides (Ga₂O₃ and ZnO) were all about 0.4 eV too shallow (34 to 71% of their depth). HSE06's gaps of GaN and AlN are 8% too narrow, and the other hybrids' 5 to 16% too wide. Oxides' gaps may be further off.", "relaxation_energies": "Missed. 20 were too large by 0.17 eV on average (53% of the measured mean), as an offset and not a factor, and the other hybrids' were larger still. In GaN about 0.07 eV of that comes from how the measured ones are defined. Changes within a host were good to 28%, and those over 0.1 eV had the right sign in 96% of pairs. Ten phonon energies were 37% too low, largely as they leave out the ions beyond the cell.", "light": "Missed. All 16 energies were too low, by 0.45 eV on average (17%; DD-r²SCAN's missed by 12% and HISS's by 11%) and by up to 1.3 in ZnO, though changes over 0.2 eV within a host all had the right sign. Ten widths in GaN were within 11% on average, but their order was unreliable.", "cross_sections": "Missed badly. 30 of 44 got a value. The 16 that release under three times their relaxation energy were off by a median factor of 10, and by up to 10⁵. The other 14 were off by a median factor of about 6,000, and by up to 10¹⁰ or more, nearly all too low, as were all 7 at attractive centres.", "barriers": "Missed. The cross-sections' own had a value for only 11, which missed by 0.02 eV on average, or as much as their size. Of the 16 classical barriers on the curves, 8 were under 0.1 eV, and the rest were 0.12 to 2.3 eV. So a high barrier or a small cross-section here doesn't show that the real capture is slow."}, "known_error": "A random sample, of 69 levels of 25 defects, was repeated in HSE06 in a cell about twice as large, at one k-point. In gaps over 2 eV the levels moved by 0.3% of the gap on average, the relaxation energies by 1.5% of their mean and the barriers by 5% of theirs. In narrower gaps those were 1.3%, 7% and 27%, the last mostly in a few cases. Cross-sections typically moved under twofold, but at worst by over 10⁵ (in Ge). By the later, fuller set of those repeats, about one in nine distances between the minima, and one in seven Huang–Rhys factors, moved by 10% or more. Searching 26 crossings in all coordinates changed their barriers by about 20% of their mean, and lowered 5 by over 0.1 eV. In a small cell, VASP's HSE06 repeated 172 sums of the two relaxation energies to 0.3% of their mean in the wider gaps, and to 0.5% in the narrower. In one more it ended in another electronic state, and was 55% higher. A barrier that rests on an extended curve is rough. Searching 61 defects again, with three times the random moves, found a lower state at 7 of their 183 stable charges (4%).", "definitions": "Q is the mass-weighted distance along the straight line from the higher charge's minimum (x = 0) to the lower's (x = 1). A charge's relaxation energy is its energy at the other's structure above its own minimum. Its phonon energy is from the cell's curvature along Q about that minimum, and its Huang–Rhys factor counts the phonons in its relaxation. A barrier on the curves is the least classical energy at which the two states meet, with the carrier at its band's edge. Tunnelling or a crossing off the line can make a real activation energy far lower, and a repulsive centre's field adds to it. Marcus's is (released − λ)²/4λ, for the mean relaxation energy λ, where the two are within twofold. A capture is inverted if it releases more than the final charge's relaxation energy. Light's energies are vertical ones, between the level and that band's edge. They're given where they lie in the gap and both charges keep the carrier on the defect, and don't show that it glows. A width is at half height, for a Gaussian. It takes one vibration along the line for all those in the cell, and so is narrower than they would give wherever soft and stiff ones both take part. A cross-section is for direct capture by many phonons alone, into one final structure, and is the coefficient over √(3kT/m), with the density-of-states mass. It leaves out capture through excited or hydrogen-like states, other vibrations, Auger capture and light, so a real one can be far larger. The carrier is taken to be in its band, though many oxides trap holes by themselves. A host's atom between the sites, with an empty site beside it, has sometimes just swung aside by about 1 Å, with its bonds whole. A small v is a vacancy.", "notes_with_values_in_HSE06_unless_they_name_another_method": ["Some of these results are doubtful; see the notes after them."], "band_gap_eV": {"HSE06": 1.35, "DD-r²SCAN": 1.35, "HISS": 1.72, "r²SCAN": 0.96}, "level_above_valence_band_eV": {"HSE06": 0.92, "DD-r²SCAN": 0.85, "HISS": 1.11, "r²SCAN": 0.64}, "distance_between_the_minima_u½Å": {"HSE06": 4.46, "DD-r²SCAN": 4.32, "HISS": 4.29, "r²SCAN": 4.29}, "longest_move_of_an_atom_Å": {"HSE06": 0.49, "DD-r²SCAN": 0.48, "HISS": 0.47, "r²SCAN": 0.47}, "part_of_each_relaxation_energy_from_ions_beyond_the_cell_eV": 0.01, "states": [{"charge": 1, "net_spin_μB": 0, "structure_in_HSE06": "One N lies on a 4-fold site of As, with 4 Ga at 1.96 to 2.10 Å. One O lies 0.53 Å from a 4-fold site of As, with 3 Ga at 1.99 to 2.00 Å. Those two atoms are 4.57 Å apart.", "relaxation_energy_eV": {"HSE06": 0.58, "DD-r²SCAN": 0.56, "HISS": 0.65, "r²SCAN": 0.51}, "phonon_energy_meV": {"HSE06": 16, "DD-r²SCAN": 16, "HISS": 17, "r²SCAN": 15}, "Huang_Rhys_factor": {"HSE06": 36.0, "DD-r²SCAN": 35.0, "HISS": 37.0, "r²SCAN": 32.0}}, {"charge": 0, "net_spin_μB": 1, "structure_in_HSE06": "One N lies on a 4-fold site of As, with 4 Ga at 2.02 to 2.06 Å. One O lies 0.61 Å from a 4-fold site of As, with 3 Ga at 1.98 to 1.99 Å. Those two atoms are 4.71 Å apart.", "relaxation_is_a_rough_one_from_an_extended_curve_in": "HSE06, DD-r²SCAN, HISS and r²SCAN", "relaxation_energy_eV": {"HSE06": 0.49, "DD-r²SCAN": 0.52, "HISS": 0.59, "r²SCAN": 0.45}, "phonon_energy_meV": {"HSE06": 16, "DD-r²SCAN": 17, "HISS": 18, "r²SCAN": 16}, "Huang_Rhys_factor": {"HSE06": 30.0, "DD-r²SCAN": 31.0, "HISS": 33.0, "r²SCAN": 28.0}}], "electron_capture": {"reaction": "N_As–O_As(+1) + e⁻ → N_As–O_As(0)", "centre": "attractive", "energy_released_eV": {"HSE06": 0.43, "DD-r²SCAN": 0.49, "HISS": 0.61, "r²SCAN": 0.31}, "barrier_rests_on_an_extended_curve_in": "HSE06, DD-r²SCAN, HISS and r²SCAN", "barrier_on_the_curves_eV": {"HSE06": 0.0, "DD-r²SCAN": 0.0, "HISS": 0.0, "r²SCAN": 0.01}, "Marcus's_barrier_eV": {"HSE06": 0.01, "DD-r²SCAN": 0.0, "HISS": 0.0, "r²SCAN": 0.01}, "absorbed_light_that_frees_the_carrier_eV": {"HSE06": 1.01, "DD-r²SCAN": 1.06, "HISS": 1.25, "r²SCAN": 0.82}, "doubts_on_the_cross_section": "A value over 7.0e-13 cm² passes what s-wave scattering allows at 300 K, so it only shows that the capture is very fast.", "direct_multiphonon_cross_section_at_300_K_cm²": {"HSE06": 1e-12, "DD-r²SCAN": 1e-12, "HISS": 1e-12, "r²SCAN": 5e-13}, "its_range_among_the_hybrids_in_decades": 0.0, "in_HSE06": {"coupling_eV_per_u½Å": 0.083, "coupling_taken_at": "N_As–O_As(0)", "Sommerfeld_factor_at_300_K": 3.2, "coefficient_at_300_K_cm³_per_s": 4.8e-05, "cross_section_cm²": {"150 K": 2.4e-12, "450 K": 5.9e-13}, "its_activation_energy_near_300_K_eV": -0.03}}, "hole_capture": {"reaction": "N_As–O_As(0) + h⁺ → N_As–O_As(+1)", "centre": "neutral", "energy_released_eV": {"HSE06": 0.92, "DD-r²SCAN": 0.85, "HISS": 1.11, "r²SCAN": 0.64}, "barrier_rests_on_an_extended_curve_in": "DD-r²SCAN and r²SCAN", "barrier_on_the_curves_eV": {"HSE06": 0.07, "DD-r²SCAN": 0.05, "HISS": 0.12, "r²SCAN": 0.01}, "Marcus's_barrier_eV": {"HSE06": 0.07, "DD-r²SCAN": 0.05, "HISS": 0.1, "r²SCAN": 0.01}, "emitted_light_eV": {"HSE06": 0.34, "DD-r²SCAN": 0.29, "HISS": 0.47, "r²SCAN": 0.14}, "its_width_at_0_K_eV": {"HSE06": 0.21, "DD-r²SCAN": 0.21, "HISS": 0.24}, "direct_multiphonon_cross_section_at_300_K_cm²": {"HSE06": 9.1e-16, "DD-r²SCAN": 1.2e-15, "HISS": 2.4e-16}, "its_range_among_the_hybrids_in_decades": 0.7, "in_HSE06": {"coupling_eV_per_u½Å": 0.025, "coupling_taken_at": "N_As–O_As(0)", "Sommerfeld_factor_at_300_K": 1.0, "coefficient_at_300_K_cm³_per_s": 1.4e-08, "cross_section_cm²": {"150 K": 2.4e-16, "450 K": 1.4e-15}, "its_activation_energy_near_300_K_eV": 0.04}}, "agreement_between_methods": {"the_level_lies": {"in the gap's upper half": "HSE06, DD-r²SCAN, HISS and r²SCAN"}, "the_lower_barrier_on_the_curves_is": {"the electron's": "HSE06 and HISS", "neither, within 0.05 eV or both too high": "DD-r²SCAN and r²SCAN"}, "the_electron's_capture_is": {"not inverted": "HSE06, DD-r²SCAN and r²SCAN", "inverted": "HISS"}, "the_hole's_capture_is": {"inverted": "HSE06, DD-r²SCAN, HISS and r²SCAN"}, "range_of_λ_among_the_hybrids_as_percent_of_its_mean": 15}, "atoms_in_HSE06": {"orbital_that_takes_the_carrier": "By Löwdin's projections at x = 0.4 and one k-point, which can make like atoms differ, it has 35% on Ga1 (mostly p) and 6% on N1 (mostly p), and 12% on the half of the atoms that is furthest from the defect.", "bonds_and_near_distances_that_change_most_Å_from_+1_to_0": ["Ga1–As2 2.450 → 2.553", "Ga1–As1 2.450 → 2.553", "Ga1–N1 1.956 → 2.057", "Ga7–N1 2.099 → 2.024", "Ga6–N1 2.083 → 2.042", "Ga5–N1 2.083 → 2.042"], "columns": "atom | place at x = 0, in Å from the defect's middle | move to x = 1, in Å | moments at x = 0 and 1, in μB | Bader charges likewise", "nearest_atoms": ["N1 | -1.61 1.61 0.17 | -0.04 0.04 -0.05 | 0.00 0.08 | -1.55 -1.56", "O1 | 1.61 -1.61 -0.17 | 0.06 -0.06 -0.02 | 0.00 0.04 | -1.31 -1.32", "Ga1 | -0.65 0.65 1.57 | 0.23 -0.23 -0.37 | 0.00 0.38 | 1.04 0.78", "Ga2 | 2.61 -2.61 1.24 | 0.02 -0.02 0.01 | 0.00 0.01 | 1.08 1.09", "Ga3 | 2.59 -0.18 -1.16 | -0.02 0.01 0.03 | 0.00 0.02 | 1.06 1.07", "Ga4 | 0.18 -2.59 -1.16 | -0.01 0.02 0.03 | 0.00 0.02 | 1.06 1.07", "Ga5 | -2.75 0.36 -1.05 | 0.00 0.03 -0.01 | 0.00 0.01 | 1.02 1.03", "Ga6 | -0.36 2.75 -1.05 | -0.03 0.00 -0.01 | 0.00 0.01 | 1.02 1.03", "Ga7 | -2.84 2.84 1.34 | 0.04 -0.04 -0.02 | 0.00 0.02 | 0.98 1.04", "As1 | -1.56 -1.21 2.87 | 0.04 0.04 -0.01 | 0.00 0.07 | -0.81 -0.81", "As2 | 1.21 1.56 2.87 | -0.04 -0.04 -0.01 | 0.00 0.07 | -0.81 -0.81"]}, "curves_in_HSE06": {"columns": "x | Q in u½Å | the cell's energy in eV above its own minimum, of N_As–O_As(+1) | of N_As–O_As(0). Brackets mark a point that the curve leaves out, as one charge's electrons are changing their state there or before it, and a dash one that wasn't obtained.", "points": ["-2.15 | -9.57 | 2.578 | –", "-1.56 | -6.95 | 1.391 | –", "-1.01 | -4.51 | 0.595 | –", "-0.49 | -2.18 | 0.140 | (0.549)", "0.00 | 0.00 | 0.000 | (0.445)", "0.20 | 0.89 | 0.024 | 0.322", "0.40 | 1.78 | 0.094 | 0.197", "0.60 | 2.68 | 0.210 | 0.093", "0.80 | 3.57 | 0.368 | 0.024", "1.00 | 4.46 | 0.565 | 0.000", "1.49 | 6.63 | 1.161 | 0.145", "1.99 | 8.89 | (1.794) | 0.574", "2.60 | 11.61 | – | (1.269)", "3.22 | 14.34 | – | (1.902)"]}, "host_crystal": {"primitive_cell_Å": ["2.8340 -2.8341 0.0000", "-2.8340 0.0000 -2.8340", "2.8340 2.8341 0.0000"], "supercell_matrix": [[3, 6, 3], [3, 0, 3], [3, 0, -3]], "nearest_image_Å": 17, "means_over_directions_in_r²SCAN": {"optical_permittivity": 11.67, "static_permittivity": 13.6, "mean_longitudinal_optical_phonon_meV": 36}, "masses_of_one_band_and_valley_in_HSE06": {"electron": {"density_of_states": 0.061, "harmonic_mean": 0.061}, "hole": {"density_of_states": 0.58, "harmonic_mean": 0.13}}}, "notes_on_the_results": {"notes_with_values_in_HSE06_unless_they_name_another_method": ["N_As–O_As(0) is never the lowest charge (a negative U), by at least 0.04 eV: +1 and -1 are equal at 0.88 eV from the valence band's edge.", "In this host bonds that should be equal can come out slightly unequal. "]}, "run_times": ["HSE06 relaxation and search for lower electronic states in our DFT code, 3 runs (216 atoms): 49 to 67 s each on one H100.", "HSE06 in our DFT code: both charges' relaxations, the points of both curves, and the searches for lower electronic states (216 atoms): 532 s on one H100.", "HSE06 relaxation of the perfect supercell, and band edges in the primitive cell, in our DFT code (216 atoms): 16 s on one H100.", "HSE06 electron–phonon couplings with the band edges in our DFT code (216 atoms): 491 s on one H100.", "DD-r²SCAN in our DFT code: both charges' relaxations, the points of both curves, and the searches for lower electronic states (216 atoms): 564 s on one H100.", "DD-r²SCAN relaxation of the perfect supercell, and band edges in the primitive cell, in our DFT code (216 atoms): 33 s on one H100.", "HISS in our DFT code: both charges' relaxations, the points of both curves, and the searches for lower electronic states (216 atoms): 509 s on one H100.", "HISS relaxation of the perfect supercell, and band edges in the primitive cell, in our DFT code (216 atoms): 32 s on one H100.", "r²SCAN in our DFT code: both charges' relaxations, the points of both curves, and the searches for lower electronic states (216 atoms): 2,952 s on 32 vCPUs (Intel Xeon 6975P-C).", "r²SCAN relaxation of the perfect supercell, and band edges in the primitive cell, in our DFT code (216 atoms): 182 s on 32 vCPUs (Intel Xeon)."]}